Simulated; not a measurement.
{"formula": "Zr2AgN", "space_group": "Cmcm", "property": "plasma frequency and Fermi velocity", "method": {"name": "r²SCAN", "program": "The DFT code and BoltzTraP2 26.3.1", "known_error": "In our tests on 28 metals, its plasma frequencies missed the measured ones by 13% in the median and were mostly too high, most of all in the magnets Fe and FeSn, at 1.7 and 2.6 times the measured."}, "notes": ["BoltzTraP2 interpolated the bands from 5161 irreducible k-points. The sums over the Fermi surface are at 300 K, without spin–orbit coupling. The plasma frequency is Drude's, unscreened. All electrons are taken to have one mean free path λ, which isn't calculated. Correlations that make electrons heavier are left out."], "values": {"plasma_frequency_eV": 3.07, "rms_fermi_velocity_1e5_m_per_s": 3.97, "resistivity_times_mean_free_path_1e-16_ohm_m2": 22.2, "lowest_plasma_frequency_eV": 2.42, "highest_plasma_frequency_eV": 3.39, "resistivity_times_mean_free_path_along_best_axis_1e-16_ohm_m2": 17.7, "resistivity_times_mean_free_path_along_worst_axis_1e-16_ohm_m2": 37.4}, "structure": {"cell": {"a": 3.257, "b": 17.416, "c": 4.578}, "sites": [["Zr", "4c", 0, 0.1095, 0.25], ["Zr", "4c", 0, 0.2876, 0.25], ["Ag", "4c", 0, 0.4564, 0.25], ["N", "4c", 0, 0.6975, 0.25]], "relaxed_in": "r²SCAN", "starting_structure": "a calculated one from the Alexandria database"}, "ground_state": {"method": "r²SCAN", "program": "dft", "energy_above_hull_meV_per_atom": 0, "magnetic_order": "none"}, "notes_on_the_results": {"notes": ["The plasma frequency is 3.39 eV along c, 3.31 along a and 2.42 along b, with a root mean square of 3.07. On their own k-mesh, these sums have 0.37 states per eV and atom at the Fermi level.", "The resistivity times λ is 17.7 × 10⁻¹⁶ Ω m² along c, 19.4 along a and 37.4 along b, with a harmonic mean of 22.2."]}, "run_times": {"this_property": ["r²SCAN single point with band energies (8 atoms, 384 k-points, bands at 108 k-points): 18 s on 4 vCPUs (AMD EPYC).", "r²SCAN single point with band energies, 10 runs (8 atoms, 384 k-points): from 8 s (bands at 292 k-points) to 29 s (bands at 1,721 k-points) on 16 vCPUs (AMD EPYC), summing to 2.9 min.", "BoltzTraP2, band interpolation and Boltzmann transport, 4 runs (8 atoms, 4 bands): from 4 s (108 irreducible k-points) to 23 s (1,850 irreducible k-points) on 4 vCPUs (AMD EPYC), summing to 37 s.", "BoltzTraP2, band interpolation and Boltzmann transport (8 atoms, 4 bands, 5,161 irreducible k-points): 81 s on 32 vCPUs (AMD EPYC).", "Together these used 93 vCPU-minutes."]}}